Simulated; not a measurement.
{"formula": "CsVF3", "space_group": "Pm-3m", "property": "refractive index and optical absorption", "method": {"name": "r²SCAN+U by independent particles, moved to HSE06's gap, without excitons, local fields, phonons or spin–orbit coupling", "program": "dft", "known_error": "We have no test on magnets, and in our tests on 54 other crystals with direct gaps over 1.2 eV, it missed the refractive index measured below the gap by 3% on average."}, "notes": ["In a magnet one shift for all transitions is crude, and those within an ion's own shell, which colour many such crystals, are missing.", "The onsets share the error of HSE06's gap. In our tests on 44 magnetic insulators of 3d metals, HSE06 missed the measured gap, mostly an edge of absorption, by 0.7 eV on average, and was usually too wide.", "The remaining notes are on the crystal's structure and ground state.", "In our tests on five chlorides and bromides, the gap in r²SCAN with a U was up to 1.5 eV too narrow. We have tested no fluoride, whose gap may be several eV too narrow.", "r²SCAN+U can choose the wrong magnetic order, or give one to a crystal that really has none."], "caution": "The crystal's structure or ground state is in some doubt; see the notes after the results.", "values": {"refractive_index_at_long_wavelengths": 1.6, "electronic_permittivity": 2.56, "refractive_index_at_589_nm": 1.61, "abbe_number": 74, "onset_of_direct_absorption_at_1_per_μm_eV": 5.14, "onset_above_band_gap_eV": 0.23, "onset_of_direct_absorption_at_10_per_μm_eV": 6.2, "direct_absorption_at_589_nm_per_μm": 0, "efficiency_of_an_ideal_solar_cell_0.5_μm_thick_by_direct_absorption_percent": 0.0}, "structure": {"cell": {"a": 4.282}, "sites": [["Cs", "1a", 0, 0, 0], ["V", "1b", 0.5, 0.5, 0.5], ["F", "3c", 0, 0.5, 0.5]], "relaxed_in": "r²SCAN+U (U = 1 eV on V)", "starting_structure": "a calculated one from the Alexandria database"}, "ground_state": {"method": "r²SCAN+U", "program": "dft", "energy_above_hull_meV_per_atom": 11, "magnetic_order": "antiferromagnetic"}, "notes_on_the_results": {"notes": ["Every transition is moved up by 1.27 eV, which makes the least direct gap 5.01 eV, as in HSE06. The band gap in HSE06 is 4.91 eV, and without phonons nothing is absorbed between the two.", "The transition across r²SCAN+U's least direct gap is forbidden or nearly so: its Kane energy 2|p|²/m is under 0.01 eV. No transition at that point up to 3.0 eV higher has a mean Kane energy of 1 eV.", "Up to 12 eV, the mean ε₂, smoothed by 0.1 eV, has peaks of 1.2 at 6.3 eV, 1.2 at 10.0 eV and 5.0 at 11.0 eV.", "The remaining notes are on the crystal's structure and ground state.", "The crystal lies 11 meV per atom above another structure of this formula, one built by analogy with a form of CsMnF₃, in space group P6_3/mmc.", "The lowest calculated mixture of competing phases rests on the fitted energy of V, with which that metal's compounds are usually off by 0.1 eV for each of its atoms, and seldom by over 0.3. Alloys and other metal-rich compounds of V are left out in r²SCAN+U, and one of them might lower the mixture."]}, "run_times": {"this_property": ["HSE06 single point with band energies (10 atoms, 3×3×3 k-mesh, bands at 3 k-points, spin-polarised): 14 s on 16 vCPUs (Intel Xeon).", "r²SCAN+U single point with independent-particle optics (10 atoms, 6×6×6 k-mesh, 86 bands, k·p interpolation between the k-points, spin-polarised): 24 s on 4 vCPUs (AMD EPYC).", "r²SCAN+U single point with independent-particle optics (10 atoms, 6×6×6 k-mesh, 1 k-point for the optics, 29 empty bands, spin-polarised): 29 s on 4 vCPUs (Intel Xeon).", "Together these used 7.3 vCPU-minutes."]}}